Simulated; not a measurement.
{"formula": "Cu3NiCr8Se16", "space_group": "R3m", "property": "band gap", "method": {"name": "HSE06, without phonons or spin–orbit coupling", "program": "dft", "known_error": "In our tests HSE06 left no gap in two magnets that are measured to have one of about 1 eV or more."}, "notes": ["The calculation keeps the crystal's symmetry, so it could miss a gap that needs orbitals or charges to order, or atoms to pair.", "The remaining notes are on the crystal's structure and ground state.", "Without a U, r²SCAN can turn an insulating sulfide or selenide with moments into a metal, as r²SCAN did GaV₄S₈ in our tests, though most such metals had no gap in HSE06 either.", "r²SCAN can give a metal moments that are too large, or that the real one lacks, and can choose the wrong order."], "structure": {"cell": {"a": 7.325, "c": 35.946}, "sites": [["Cu", "3a", 0, 0, 0], ["Cu", "3a", 0, 0, 0.1252], ["Cu", "3a", 0, 0, 0.4999], ["Ni", "3a", 0, 0, 0.6251], ["Cr", "3a", 0, 0, 0.3129], ["Cr", "3a", 0, 0, 0.8126], ["Cr", "9b", 0.1658, 0.8342, 0.8959], ["Cr", "9b", 0.1662, 0.8338, 0.3957], ["Se", "3a", 0, 0, 0.1913], ["Se", "3a", 0, 0, 0.4339], ["Se", "3a", 0, 0, 0.6901], ["Se", "3a", 0, 0, 0.934], ["Se", "9b", 0.1571, 0.8429, 0.7695], ["Se", "9b", 0.1593, 0.8407, 0.27], ["Se", "9b", 0.1763, 0.8237, 0.0219], ["Se", "9b", 0.1763, 0.8237, 0.5222]], "relaxed_in": "r²SCAN", "starting_structure": "a guess, made by putting other elements into another crystal's structure, and relaxing or resizing it with learned potentials"}, "values": {"band_gap_eV": 0.0}, "ground_state": {"method": "r²SCAN", "program": "dft", "energy_above_hull_meV_per_atom": 1, "band_gap_eV": 0.0, "magnetic_order": "ferrimagnetic"}, "notes_on_the_results": {"notes": ["Neither spin has a gap at the Fermi level in HSE06."]}, "run_times": {"this_property": ["HSE06 single point with band energies (28 atoms, 25 k-points, bands at 8 k-points, spin-polarised): 3.0 min on 32 vCPUs (AMD EPYC).", "PBEsol+U single point, 6 runs (28 atoms, 4 k-points, spin-polarised): 8 to 22 s each on 4 vCPUs (AMD EPYC), summing to 1.7 min.", "PBEsol+U search for the lowest filling of the orbitals (28 atoms, 4 k-points, spin-polarised, light settings): 3.7 min on 4 vCPUs (AMD EPYC).", "HSE06 single point with band energies (28 atoms, 25 k-points, bands at 8 k-points, spin-polarised): 12 min on 32 vCPUs (AMD EPYC).", "Together these used 8.3 vCPU-hours."]}}